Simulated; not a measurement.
{"formula": "MnSb4S7", "space_group": "C2/m", "property": "Bader charges", "method": {"name": "r²SCAN+rVV10, with Bader's analysis of the density", "program": "our DFT code", "known_error": "In our tests on over 100 crystals, our DFT code's and VASP's mean charges of an element differed by 0.01 e in the median, and by about 0.3 e at most, in perchlorates, where our DFT code's match a calculation with all the electrons."}, "notes": ["Sites are numbered by element in the order of the structure's list, and are given only where an element's atoms differ by 0.05 e or more.", "A Bader charge is not an oxidation state: in a salt it's usually smaller, and in an alloy it also counts how the atoms share the space.", "Our own script averages the atoms' charges, and gives any maximum of the density on a bond between two like atoms of a non-metal or metalloid to those atoms.", "The values leave out spin–orbit coupling.", "The remaining notes are on the crystal's structure and ground state.", "A non-collinear magnetic order, of which none was calculated, may be lower.", "Without a U, the gap in r²SCAN+rVV10 of a compound with moments on an open d shell can be several times too narrow.", "With spin–orbit coupling a gap in r²SCAN+rVV10 is usually too narrow, so it needn't be nearer the real one than the gap without.", "r²SCAN+rVV10 can choose the wrong magnetic order, or give one to a crystal that really has none."], "values": {"mean_charges_e": {"Mn": 1.28, "Sb": 1.3, "S": -0.92}, "charges_of_unlike_sites_e": {"S1": -0.93, "S2": -0.92, "S3": -0.87, "S4": -0.98}, "mean_basin_volumes_Å3": {"Mn": 11.7, "Sb": 21.1, "S": 26.7}}, "structure": {"cell": {"a": 12.664, "b": 3.867, "c": 11.954, "beta": 104.56}, "sites": [["Mn", "2a", 0, 0, 0], ["Sb", "4i", 0.1232, 0, 0.4339], ["Sb", "4i", 0.3255, 0, 0.1546], ["S", "2d", 0, 0.5, 0.5], ["S", "4i", 0.0314, 0, 0.8047], ["S", "4i", 0.2545, 0, 0.6334], ["S", "4i", 0.3513, 0, 0.9545]], "relaxed_in": "r²SCAN+rVV10", "starting_structure": "a calculated one, made by putting other elements into a structure from the Materials Project or the Crystallography Open Database and relaxing it with the learned potential PET-OMat"}, "ground_state": {"method": "r²SCAN+rVV10", "program": "our DFT code", "energy_above_hull_meV_per_atom": 21, "magnetic_order": "antiferromagnetic"}, "run_times": {"this_property": ["Our DFT code, r²SCAN+rVV10 single point with Bader charges (24 atoms, 90 k-points, spin-polarised): 66 s on 16 vCPUs (AMD EPYC)."]}}